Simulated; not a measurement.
{"series": "Selective deposition: a molecule's loss from a layer of each inhibitor on amorphous TiO₂ with 4.1 OH per nm², by H₂ [hydrogen]", "what_changes": "the inhibitor", "about": "These values are gathered from the members' own records, and the series may have further members that aren't given here. A pair of members is compared in the methods that have both. The methods disagree on it if two put it in opposite orders, each by more than any stated margin, and it's otherwise too close to tell if one is within that margin. Signs are counted likewise. A percentage is null where the mean size is within the margin. Agreement between methods doesn't show that they're right.", "quantities": [{"quantity": "the energy of the fastest reaction's top, from the reactants, in eV", "methods_and_checks": ["Each member is the first loss from one small, full layer, of a molecule from its better-held half (or of the nearest pairs, for a disulfide). A molecule's going back as it came is left out of the losses by heat. Which sorts were searched depends on what lies near those molecules, such as a proton of the face's, so a difference between members may be their packings' doing. A lower path, or another reaction altogether, may exist. Plane-wave PAW DFT on slabs in the DFT code. Learned potentials proposed the structures, r²SCAN+rVV10 converged them, and any other method is a single point on those. Energies have no zero-point terms. The fastest of the searched reactions is taken for each member, by transition-state theory at 250 °C and 10 Pa, so its sort can change along the series. No rate can exceed the gas's collisions with a site. A star marks what is bound to the surface, and an amorphous face is one small patch, whose sites may not be typical. A product can fall back until its by-product leaves, or until a further step uses it up, which is assumed to take a second. An H atom that splits off an arriving molecule on a metal is assumed not to return. This method's transition states missed our check against measurements: r²SCAN+rVV10 put 18 of 19, mostly of small molecules on silicon and metals, lower against the gas than experiments do, and was off by 0.38 eV on average (76% of their mean size, or 3.7 decades in a rate at 250 °C), and rev-vdW-DF2 by 0.30 eV (59%). A second check judged r²SCAN+rVV10's mean errors by pass marks that we fixed beforehand. Its measurements are mostly of small molecules, and its desorptions mostly of weakly bound ones, near 200 K. The 55 free-energy barriers to desorption from metals were 22% off, mostly too high, which passes, but is no better than guessing one value for all (rev-vdW-DF2 was 30% off, mostly too low, and misses). Without Au and Ag r²SCAN+rVV10's error is 32%, which would miss. The 31 on bare oxides and graphite were 18% off, which passes (rev-vdW-DF2 was 29% off, and misses). The 20 prefactors of desorption were 1.5 decades off, mostly too high, which only just passes, but is no better than guessing one value for all. The 16 free-energy barriers to a first reaction on metals were 26% off, mostly too low, which misses (rev-vdW-DF2 was 26% off, mostly too low, and misses). The 14 free-energy barriers to a layer's decomposition on metals were 51% off, mostly too high, which misses, and is no better than guessing one value for all (rev-vdW-DF2 was 50% off, and misses). The worst was four times too high, in a perfect layer that left its fragments no free site, and 3 more layers gave no value. The 10 chances that a precursor reacts at a collision were 4.2 decades off, too high in 8, which misses, and is no better than guessing one value for all (rev-vdW-DF2 was 4.0 decades off, too high in 8, and misses). About half of those references are our estimates from the dose that saturates a face, whereas the calculation is for its best site. The 12 chances that H₂ or CH₄ reacts at a collision with a metal were 1.6 decades off, too high in 12, which passes (rev-vdW-DF2 was 1.0 decades off, too high in 10, and passes). The 43 full layers' densities were 27% off, which misses. On metals the outcome was right for 42 of 43 molecules that react on heating, and 18 of 27 that leave whole, which misses. Another 5 of its slowest cases hadn't ended. No rate was checked for a precursor of Mo, Ru or Hf, on a native oxide, or for any precursor on a layer. These are calculated steps on ideal slabs, and no forecast of whether or where a film grows, even where the methods agree. A rule that we built on such steps called 22 of 50 published cases of selective deposition rightly (44%), where always saying “no selectivity” gets 25."], "members": [{"member": "AcOH [acetic acid]", "note": "C₂H₃O₂* + H₂ → AcOH + H*. A stretch of its way has no located saddle, and a higher one may lie there. In r²SCAN+rVV10 its products lie 0.62 eV above that top, which can matter more to its rate. The layer is crowded, in that its weakest molecule gains 0.6 eV less than a lone one in r²SCAN+rVV10. Any one molecule's loss can relieve that, so a fast loss may only thin the layer.", "r²SCAN+rVV10": 1.67, "rev-vdW-DF2": 1.59, "optB88-vdW": 1.63, "HSE06-D3(BJ)": 1.55, "ωB97M-V": 1.86}, {"member": "BuPO₃H₂ [butylphosphonic acid]", "note": "C₄H₁₀O₃P* + H₂ → BuPO₃H₂ + H*. The path rises to its products with no saddle. Another proposed path, which might be lower, came to nothing in DFT. The layer is crowded, in that its weakest molecule gains 0.8 eV less than a lone one in r²SCAN+rVV10. Any one molecule's loss can relieve that, so a fast loss may only thin the layer."}, {"member": "BuSH [butanethiol]", "note": "C₄H₉S* + H₂ → BuSH + H*. In r²SCAN+rVV10 its products lie 0.92 eV above that top, which can matter more to its rate. The layer is crowded, in that its weakest molecule gains 0.3 eV less than a lone one in r²SCAN+rVV10. Any one molecule's loss can relieve that, so a fast loss may only thin the layer.", "r²SCAN+rVV10": 0.85, "rev-vdW-DF2": 0.89, "optB88-vdW": 0.91, "HSE06-D3(BJ)": 0.81, "ωB97M-V": 0.87}, {"member": "EtOH [ethanol]", "note": "C₂H₅O* + H₂ → EtOH + H*. In r²SCAN+rVV10 its products lie 0.30 eV above that top, which can matter more to its rate. The layer is crowded, in that its weakest molecule gains 0.5 eV less than a lone one in r²SCAN+rVV10. Any one molecule's loss can relieve that, so a fast loss may only thin the layer.", "r²SCAN+rVV10": 1.26, "rev-vdW-DF2": 1.34, "optB88-vdW": 1.38, "HSE06-D3(BJ)": 1.23, "ωB97M-V": 1.37}, {"member": "Hacac [acetylacetone (enol)]", "note": "C₅H₇O₂* + H₂ → Hacac + H*. In r²SCAN+rVV10 its products lie 0.78 eV above that top, which can matter more to its rate. The layer is crowded, in that its weakest molecule gains 1.0 eV less than a lone one in r²SCAN+rVV10. Any one molecule's loss can relieve that, so a fast loss may only thin the layer.", "r²SCAN+rVV10": 1.5, "rev-vdW-DF2": 1.44, "optB88-vdW": 1.48, "HSE06-D3(BJ)": 1.43, "ωB97M-V": 1.68}, {"member": "Si(nPr)(OMe)₃ [trimethoxy(propyl)silane]", "note": "C₅H₁₃O₃Si* + H₂ → C₅H₁₄O₃Si + H*. In r²SCAN+rVV10 its products lie 1.00 eV above that top, which can matter more to its rate. The layer is crowded, in that its weakest molecule gains 0.6 eV less than a lone one in r²SCAN+rVV10. Any one molecule's loss can relieve that, so a fast loss may only thin the layer.", "r²SCAN+rVV10": 1.79, "rev-vdW-DF2": 1.78, "optB88-vdW": 1.81, "HSE06-D3(BJ)": 1.7, "ωB97M-V": 1.82}, {"member": "SiMe₂(NMe₂)₂ [bis(dimethylamino)dimethylsilane]", "note": "C₄H₁₂NOSi* + H₂ → C₄H₁₃NOSi + H*. In r²SCAN+rVV10 its products lie 0.94 eV above that top, which can matter more to its rate. The layer is crowded, in that its weakest molecule gains 0.3 eV less than a lone one in r²SCAN+rVV10. Any one molecule's loss can relieve that, so a fast loss may only thin the layer.", "r²SCAN+rVV10": 1.64, "rev-vdW-DF2": 1.68, "optB88-vdW": 1.73, "HSE06-D3(BJ)": 1.65}, {"member": "SiMe₃(NMe₂) [(dimethylamino)trimethylsilane]", "note": "C₃H₉OSi* + H₂ → C₃H₁₀OSi + H*. In r²SCAN+rVV10 its products lie 0.57 eV above that top, which can matter more to its rate.", "r²SCAN+rVV10": 1.61, "rev-vdW-DF2": 1.67, "optB88-vdW": 1.69, "HSE06-D3(BJ)": 1.63, "ωB97M-V": 1.69}, {"member": "aniline", "note": "C₆H₆N* + H₂ → aniline + H*. In r²SCAN+rVV10 its products lie 0.48 eV above that top, which can matter more to its rate. The layer is crowded, in that its weakest molecule gains 0.3 eV less than a lone one in r²SCAN+rVV10. Any one molecule's loss can relieve that, so a fast loss may only thin the layer.", "r²SCAN+rVV10": 0.98, "rev-vdW-DF2": 1.03, "optB88-vdW": 1.01, "HSE06-D3(BJ)": 0.98}, {"member": "hexyne [3-hexyne]", "note": "C₆H₁₁O* + H₂ → C₆H₁₂O + H*. In r²SCAN+rVV10 its products lie 0.65 eV above that top, which can matter more to its rate. The layer is crowded, in that its weakest molecule gains 0.5 eV less than a lone one in r²SCAN+rVV10. Any one molecule's loss can relieve that, so a fast loss may only thin the layer. The C₆H₁₂O that leaves is the enol. The ketone wasn't searched, and may leave sooner.", "r²SCAN+rVV10": 1.45, "rev-vdW-DF2": 1.51, "optB88-vdW": 1.54, "HSE06-D3(BJ)": 1.47, "ωB97M-V": 1.51}], "agreement": {"margin": 0.03, "all methods": {"on_each_member's_sign": {"agree": 9, "disagree": 0}, "on_each_pair's_order": {"agree": 30, "disagree": 3, "too_close_to_tell": 3}}, "rev-vdW-DF2 against r²SCAN+rVV10": {"on_each_member's_sign": {"agree": 9, "disagree": 0}, "on_each_pair's_order": {"agree": 32, "disagree": 2, "too_close_to_tell": 2}, "mean_difference": 0.02, "mean_absolute_difference_as_percent_of_the_mean_size": 3.8, "mean_absolute_difference_in_changes_between_members_as_percent_of_their_mean_size": 17.0}, "optB88-vdW against r²SCAN+rVV10": {"on_each_member's_sign": {"agree": 9, "disagree": 0}, "on_each_pair's_order": {"agree": 32, "disagree": 2, "too_close_to_tell": 2}, "mean_difference": 0.0478, "mean_absolute_difference_as_percent_of_the_mean_size": 4.3, "mean_absolute_difference_in_changes_between_members_as_percent_of_their_mean_size": 17.2}, "HSE06-D3(BJ) against r²SCAN+rVV10": {"on_each_member's_sign": {"agree": 9, "disagree": 0}, "on_each_pair's_order": {"agree": 32, "disagree": 2, "too_close_to_tell": 2}, "mean_difference": -0.0333, "mean_absolute_difference_as_percent_of_the_mean_size": 3.1, "mean_absolute_difference_in_changes_between_members_as_percent_of_their_mean_size": 16.1}, "ωB97M-V against r²SCAN+rVV10": {"on_each_member's_sign": {"agree": 7, "disagree": 0}, "on_each_pair's_order": {"agree": 19, "disagree": 1, "too_close_to_tell": 1}, "mean_difference": 0.0957, "mean_absolute_difference_as_percent_of_the_mean_size": 6.6, "mean_absolute_difference_in_changes_between_members_as_percent_of_their_mean_size": 22.6}}}, {"quantity": "the fastest reaction's barrier from the bound molecule, in eV", "methods_and_checks": ["Each member is the first loss from one small, full layer, of a molecule from its better-held half (or of the nearest pairs, for a disulfide). A molecule's going back as it came is left out of the losses by heat. Which sorts were searched depends on what lies near those molecules, such as a proton of the face's, so a difference between members may be their packings' doing. A lower path, or another reaction altogether, may exist. Plane-wave PAW DFT on slabs in the DFT code. Learned potentials proposed the structures, r²SCAN+rVV10 converged them, and any other method is a single point on those. Energies have no zero-point terms. The fastest of the searched reactions is taken for each member, by transition-state theory at 250 °C and 10 Pa, so its sort can change along the series. No rate can exceed the gas's collisions with a site. A star marks what is bound to the surface, and an amorphous face is one small patch, whose sites may not be typical. A product can fall back until its by-product leaves, or until a further step uses it up, which is assumed to take a second. An H atom that splits off an arriving molecule on a metal is assumed not to return. This method's transition states missed our check against measurements: r²SCAN+rVV10 put 18 of 19, mostly of small molecules on silicon and metals, lower against the gas than experiments do, and was off by 0.38 eV on average (76% of their mean size, or 3.7 decades in a rate at 250 °C), and rev-vdW-DF2 by 0.30 eV (59%). A second check judged r²SCAN+rVV10's mean errors by pass marks that we fixed beforehand. Its measurements are mostly of small molecules, and its desorptions mostly of weakly bound ones, near 200 K. The 55 free-energy barriers to desorption from metals were 22% off, mostly too high, which passes, but is no better than guessing one value for all (rev-vdW-DF2 was 30% off, mostly too low, and misses). Without Au and Ag r²SCAN+rVV10's error is 32%, which would miss. The 31 on bare oxides and graphite were 18% off, which passes (rev-vdW-DF2 was 29% off, and misses). The 20 prefactors of desorption were 1.5 decades off, mostly too high, which only just passes, but is no better than guessing one value for all. The 16 free-energy barriers to a first reaction on metals were 26% off, mostly too low, which misses (rev-vdW-DF2 was 26% off, mostly too low, and misses). The 14 free-energy barriers to a layer's decomposition on metals were 51% off, mostly too high, which misses, and is no better than guessing one value for all (rev-vdW-DF2 was 50% off, and misses). The worst was four times too high, in a perfect layer that left its fragments no free site, and 3 more layers gave no value. The 10 chances that a precursor reacts at a collision were 4.2 decades off, too high in 8, which misses, and is no better than guessing one value for all (rev-vdW-DF2 was 4.0 decades off, too high in 8, and misses). About half of those references are our estimates from the dose that saturates a face, whereas the calculation is for its best site. The 12 chances that H₂ or CH₄ reacts at a collision with a metal were 1.6 decades off, too high in 12, which passes (rev-vdW-DF2 was 1.0 decades off, too high in 10, and passes). The 43 full layers' densities were 27% off, which misses. On metals the outcome was right for 42 of 43 molecules that react on heating, and 18 of 27 that leave whole, which misses. Another 5 of its slowest cases hadn't ended. No rate was checked for a precursor of Mo, Ru or Hf, on a native oxide, or for any precursor on a layer. These are calculated steps on ideal slabs, and no forecast of whether or where a film grows, even where the methods agree. A rule that we built on such steps called 22 of 50 published cases of selective deposition rightly (44%), where always saying “no selectivity” gets 25."], "members": [{"member": "AcOH [acetic acid]", "note": "C₂H₃O₂* + H₂ → AcOH + H*. A stretch of its way has no located saddle, and a higher one may lie there. In r²SCAN+rVV10 its products lie 0.62 eV above that top, which can matter more to its rate. The layer is crowded, in that its weakest molecule gains 0.6 eV less than a lone one in r²SCAN+rVV10. Any one molecule's loss can relieve that, so a fast loss may only thin the layer.", "r²SCAN+rVV10": 1.75, "rev-vdW-DF2": 1.67, "optB88-vdW": 1.74, "HSE06-D3(BJ)": 1.64, "ωB97M-V": 1.95}, {"member": "BuSH [butanethiol]", "note": "C₄H₉S* + H₂ → BuSH + H*. In r²SCAN+rVV10 its products lie 0.92 eV above that top, which can matter more to its rate. The layer is crowded, in that its weakest molecule gains 0.3 eV less than a lone one in r²SCAN+rVV10. Any one molecule's loss can relieve that, so a fast loss may only thin the layer.", "r²SCAN+rVV10": 0.95, "rev-vdW-DF2": 1.01, "optB88-vdW": 1.06, "HSE06-D3(BJ)": 0.93, "ωB97M-V": 0.98}, {"member": "EtOH [ethanol]", "note": "C₂H₅O* + H₂ → EtOH + H*. In r²SCAN+rVV10 its products lie 0.30 eV above that top, which can matter more to its rate. The layer is crowded, in that its weakest molecule gains 0.5 eV less than a lone one in r²SCAN+rVV10. Any one molecule's loss can relieve that, so a fast loss may only thin the layer.", "r²SCAN+rVV10": 1.35, "rev-vdW-DF2": 1.42, "optB88-vdW": 1.48, "HSE06-D3(BJ)": 1.34, "ωB97M-V": 1.48}, {"member": "Hacac [acetylacetone (enol)]", "note": "C₅H₇O₂* + H₂ → Hacac + H*. In r²SCAN+rVV10 its products lie 0.78 eV above that top, which can matter more to its rate. The layer is crowded, in that its weakest molecule gains 1.0 eV less than a lone one in r²SCAN+rVV10. Any one molecule's loss can relieve that, so a fast loss may only thin the layer.", "r²SCAN+rVV10": 1.64, "rev-vdW-DF2": 1.56, "optB88-vdW": 1.65, "HSE06-D3(BJ)": 1.58, "ωB97M-V": 1.84}, {"member": "Si(nPr)(OMe)₃ [trimethoxy(propyl)silane]", "note": "C₅H₁₃O₃Si* + H₂ → C₅H₁₄O₃Si + H*. In r²SCAN+rVV10 its products lie 1.00 eV above that top, which can matter more to its rate. The layer is crowded, in that its weakest molecule gains 0.6 eV less than a lone one in r²SCAN+rVV10. Any one molecule's loss can relieve that, so a fast loss may only thin the layer.", "r²SCAN+rVV10": 1.9, "rev-vdW-DF2": 1.85, "optB88-vdW": 1.92, "HSE06-D3(BJ)": 1.81, "ωB97M-V": 1.96}, {"member": "SiMe₂(NMe₂)₂ [bis(dimethylamino)dimethylsilane]", "note": "C₄H₁₂NOSi* + H₂ → C₄H₁₃NOSi + H*. In r²SCAN+rVV10 its products lie 0.94 eV above that top, which can matter more to its rate. The layer is crowded, in that its weakest molecule gains 0.3 eV less than a lone one in r²SCAN+rVV10. Any one molecule's loss can relieve that, so a fast loss may only thin the layer.", "r²SCAN+rVV10": 1.71, "rev-vdW-DF2": 1.73, "optB88-vdW": 1.82, "HSE06-D3(BJ)": 1.74}, {"member": "SiMe₃(NMe₂) [(dimethylamino)trimethylsilane]", "note": "C₃H₉OSi* + H₂ → C₃H₁₀OSi + H*. In r²SCAN+rVV10 its products lie 0.57 eV above that top, which can matter more to its rate.", "r²SCAN+rVV10": 1.7, "rev-vdW-DF2": 1.76, "optB88-vdW": 1.83, "HSE06-D3(BJ)": 1.74, "ωB97M-V": 1.82}, {"member": "aniline", "note": "C₆H₆N* + H₂ → aniline + H*. In r²SCAN+rVV10 its products lie 0.48 eV above that top, which can matter more to its rate. The layer is crowded, in that its weakest molecule gains 0.3 eV less than a lone one in r²SCAN+rVV10. Any one molecule's loss can relieve that, so a fast loss may only thin the layer.", "r²SCAN+rVV10": 1.13, "rev-vdW-DF2": 1.17, "optB88-vdW": 1.2, "HSE06-D3(BJ)": 1.15}, {"member": "hexyne [3-hexyne]", "note": "C₆H₁₁O* + H₂ → C₆H₁₂O + H*. In r²SCAN+rVV10 its products lie 0.65 eV above that top, which can matter more to its rate. The layer is crowded, in that its weakest molecule gains 0.5 eV less than a lone one in r²SCAN+rVV10. Any one molecule's loss can relieve that, so a fast loss may only thin the layer. The C₆H₁₂O that leaves is the enol. The ketone wasn't searched, and may leave sooner.", "r²SCAN+rVV10": 1.51, "rev-vdW-DF2": 1.58, "optB88-vdW": 1.64, "HSE06-D3(BJ)": 1.56}], "agreement": {"margin": 0.03, "all methods": {"on_each_member's_sign": {"agree": 9, "disagree": 0}, "on_each_pair's_order": {"agree": 30, "disagree": 2, "too_close_to_tell": 4}}, "rev-vdW-DF2 against r²SCAN+rVV10": {"on_each_member's_sign": {"agree": 9, "disagree": 0}, "on_each_pair's_order": {"agree": 32, "disagree": 2, "too_close_to_tell": 2}, "mean_difference": 0.0122, "mean_absolute_difference_as_percent_of_the_mean_size": 3.9, "mean_absolute_difference_in_changes_between_members_as_percent_of_their_mean_size": 19.9}, "optB88-vdW against r²SCAN+rVV10": {"on_each_member's_sign": {"agree": 9, "disagree": 0}, "on_each_pair's_order": {"agree": 32, "disagree": 2, "too_close_to_tell": 2}, "mean_difference": 0.0778, "mean_absolute_difference_as_percent_of_the_mean_size": 5.3, "mean_absolute_difference_in_changes_between_members_as_percent_of_their_mean_size": 18.0}, "HSE06-D3(BJ) against r²SCAN+rVV10": {"on_each_member's_sign": {"agree": 9, "disagree": 0}, "on_each_pair's_order": {"agree": 32, "disagree": 2, "too_close_to_tell": 2}, "mean_difference": -0.0167, "mean_absolute_difference_as_percent_of_the_mean_size": 3.2, "mean_absolute_difference_in_changes_between_members_as_percent_of_their_mean_size": 19.0}, "ωB97M-V against r²SCAN+rVV10": {"on_each_member's_sign": {"agree": 6, "disagree": 0}, "on_each_pair's_order": {"agree": 13, "disagree": 0, "too_close_to_tell": 2}, "mean_difference": 0.123, "mean_absolute_difference_as_percent_of_the_mean_size": 8.0, "mean_absolute_difference_in_changes_between_members_as_percent_of_their_mean_size": 21.3}}}, {"quantity": "the fastest reaction's effective free-energy barrier G at 250 °C and 10 Pa, in eV, such that its rate for a site is (kT/h) exp(−G/kT)", "methods_and_checks": ["Each member is the first loss from one small, full layer, of a molecule from its better-held half (or of the nearest pairs, for a disulfide). A molecule's going back as it came is left out of the losses by heat. Which sorts were searched depends on what lies near those molecules, such as a proton of the face's, so a difference between members may be their packings' doing. A lower path, or another reaction altogether, may exist. Plane-wave PAW DFT on slabs in the DFT code. Learned potentials proposed the structures, r²SCAN+rVV10 converged them, and any other method is a single point on those. Energies have no zero-point terms. The fastest of the searched reactions is taken for each member, by transition-state theory at 250 °C and 10 Pa, so its sort can change along the series. No rate can exceed the gas's collisions with a site. A star marks what is bound to the surface, and an amorphous face is one small patch, whose sites may not be typical. A product can fall back until its by-product leaves, or until a further step uses it up, which is assumed to take a second. An H atom that splits off an arriving molecule on a metal is assumed not to return. This method's transition states missed our check against measurements: r²SCAN+rVV10 put 18 of 19, mostly of small molecules on silicon and metals, lower against the gas than experiments do, and was off by 0.38 eV on average (76% of their mean size, or 3.7 decades in a rate at 250 °C), and rev-vdW-DF2 by 0.30 eV (59%). A second check judged r²SCAN+rVV10's mean errors by pass marks that we fixed beforehand. Its measurements are mostly of small molecules, and its desorptions mostly of weakly bound ones, near 200 K. The 55 free-energy barriers to desorption from metals were 22% off, mostly too high, which passes, but is no better than guessing one value for all (rev-vdW-DF2 was 30% off, mostly too low, and misses). Without Au and Ag r²SCAN+rVV10's error is 32%, which would miss. The 31 on bare oxides and graphite were 18% off, which passes (rev-vdW-DF2 was 29% off, and misses). The 20 prefactors of desorption were 1.5 decades off, mostly too high, which only just passes, but is no better than guessing one value for all. The 16 free-energy barriers to a first reaction on metals were 26% off, mostly too low, which misses (rev-vdW-DF2 was 26% off, mostly too low, and misses). The 14 free-energy barriers to a layer's decomposition on metals were 51% off, mostly too high, which misses, and is no better than guessing one value for all (rev-vdW-DF2 was 50% off, and misses). The worst was four times too high, in a perfect layer that left its fragments no free site, and 3 more layers gave no value. The 10 chances that a precursor reacts at a collision were 4.2 decades off, too high in 8, which misses, and is no better than guessing one value for all (rev-vdW-DF2 was 4.0 decades off, too high in 8, and misses). About half of those references are our estimates from the dose that saturates a face, whereas the calculation is for its best site. The 12 chances that H₂ or CH₄ reacts at a collision with a metal were 1.6 decades off, too high in 12, which passes (rev-vdW-DF2 was 1.0 decades off, too high in 10, and passes). The 43 full layers' densities were 27% off, which misses. On metals the outcome was right for 42 of 43 molecules that react on heating, and 18 of 27 that leave whole, which misses. Another 5 of its slowest cases hadn't ended. No rate was checked for a precursor of Mo, Ru or Hf, on a native oxide, or for any precursor on a layer. These are calculated steps on ideal slabs, and no forecast of whether or where a film grows, even where the methods agree. A rule that we built on such steps called 22 of 50 published cases of selective deposition rightly (44%), where always saying “no selectivity” gets 25."], "members": [{"member": "AcOH [acetic acid]", "note": "C₂H₃O₂* + H₂ → AcOH + H*. A stretch of its way has no located saddle, and a higher one may lie there. In r²SCAN+rVV10 its products lie 0.62 eV above that top, which can matter more to its rate. In r²SCAN+rVV10 that rate is 10^-14.8 s⁻¹. The layer is crowded, in that its weakest molecule gains 0.6 eV less than a lone one in r²SCAN+rVV10. Any one molecule's loss can relieve that, so a fast loss may only thin the layer.", "r²SCAN+rVV10": 2.89, "rev-vdW-DF2": 2.78, "optB88-vdW": 2.98, "HSE06-D3(BJ)": 2.68, "ωB97M-V": 2.87}, {"member": "BuPO₃H₂ [butylphosphonic acid]", "note": "C₄H₁₀O₃P* + H₂ → BuPO₃H₂ + H*. The path rises to its products with no saddle. Another proposed path, which might be lower, came to nothing in DFT. In r²SCAN+rVV10 that rate is 10^-22.8 s⁻¹. The layer is crowded, in that its weakest molecule gains 0.8 eV less than a lone one in r²SCAN+rVV10. Any one molecule's loss can relieve that, so a fast loss may only thin the layer.", "r²SCAN+rVV10": 3.72, "rev-vdW-DF2": 3.48, "optB88-vdW": 3.83, "HSE06-D3(BJ)": 3.63, "ωB97M-V": 3.57}, {"member": "BuSH [butanethiol]", "note": "C₄H₉S* + H₂ → BuSH + H*. In r²SCAN+rVV10 its products lie 0.92 eV above that top, which can matter more to its rate. In r²SCAN+rVV10 that rate is 10^-9.1 s⁻¹. The layer is crowded, in that its weakest molecule gains 0.3 eV less than a lone one in r²SCAN+rVV10. Any one molecule's loss can relieve that, so a fast loss may only thin the layer.", "r²SCAN+rVV10": 2.3, "rev-vdW-DF2": 2.24, "optB88-vdW": 2.5, "HSE06-D3(BJ)": 2.34, "ωB97M-V": 2.15}, {"member": "EtOH [ethanol]", "note": "C₂H₅O* + H₂ → EtOH + H*. In r²SCAN+rVV10 its products lie 0.30 eV above that top, which can matter more to its rate. In r²SCAN+rVV10 that rate is 10^-10.2 s⁻¹. The layer is crowded, in that its weakest molecule gains 0.5 eV less than a lone one in r²SCAN+rVV10. Any one molecule's loss can relieve that, so a fast loss may only thin the layer.", "r²SCAN+rVV10": 2.42, "rev-vdW-DF2": 2.5, "optB88-vdW": 2.54, "HSE06-D3(BJ)": 2.39, "ωB97M-V": 2.53}, {"member": "Hacac [acetylacetone (enol)]", "note": "C₅H₇O₂* + H₂ → Hacac + H*. In r²SCAN+rVV10 its products lie 0.78 eV above that top, which can matter more to its rate. In r²SCAN+rVV10 that rate is 10^-14.1 s⁻¹. The layer is crowded, in that its weakest molecule gains 1.0 eV less than a lone one in r²SCAN+rVV10. Any one molecule's loss can relieve that, so a fast loss may only thin the layer.", "r²SCAN+rVV10": 2.82, "rev-vdW-DF2": 2.64, "optB88-vdW": 2.9, "HSE06-D3(BJ)": 2.65, "ωB97M-V": 2.77}, {"member": "Si(nPr)(OMe)₃ [trimethoxy(propyl)silane]", "note": "C₅H₁₃O₃Si* + H₂ → C₅H₁₄O₃Si + H*. In r²SCAN+rVV10 its products lie 1.00 eV above that top, which can matter more to its rate. In r²SCAN+rVV10 that rate is 10^-16.6 s⁻¹. The layer is crowded, in that its weakest molecule gains 0.6 eV less than a lone one in r²SCAN+rVV10. Any one molecule's loss can relieve that, so a fast loss may only thin the layer.", "r²SCAN+rVV10": 3.08, "rev-vdW-DF2": 3.02, "optB88-vdW": 3.17, "HSE06-D3(BJ)": 2.95, "ωB97M-V": 3.06}, {"member": "SiMe₂(NMe₂)₂ [bis(dimethylamino)dimethylsilane]", "note": "C₄H₁₂NOSi* + H₂ → C₄H₁₃NOSi + H*. In r²SCAN+rVV10 its products lie 0.94 eV above that top, which can matter more to its rate. In r²SCAN+rVV10 that rate is 10^-15.6 s⁻¹. The layer is crowded, in that its weakest molecule gains 0.3 eV less than a lone one in r²SCAN+rVV10. Any one molecule's loss can relieve that, so a fast loss may only thin the layer.", "r²SCAN+rVV10": 2.97, "rev-vdW-DF2": 2.83, "optB88-vdW": 3.15, "HSE06-D3(BJ)": 2.93}, {"member": "SiMe₃(NMe₂) [(dimethylamino)trimethylsilane]", "note": "C₃H₉OSi* + H₂ → C₃H₁₀OSi + H*. In r²SCAN+rVV10 its products lie 0.57 eV above that top, which can matter more to its rate. In r²SCAN+rVV10 that rate is 10^-13.8 s⁻¹.", "r²SCAN+rVV10": 2.78, "rev-vdW-DF2": 2.82, "optB88-vdW": 2.95, "HSE06-D3(BJ)": 2.78, "ωB97M-V": 2.82}, {"member": "aniline", "note": "C₆H₆N* + H₂ → aniline + H*. In r²SCAN+rVV10 its products lie 0.48 eV above that top, which can matter more to its rate. In r²SCAN+rVV10 that rate is 10^-7.8 s⁻¹. The layer is crowded, in that its weakest molecule gains 0.3 eV less than a lone one in r²SCAN+rVV10. Any one molecule's loss can relieve that, so a fast loss may only thin the layer.", "r²SCAN+rVV10": 2.16, "rev-vdW-DF2": 2.19, "optB88-vdW": 2.28, "HSE06-D3(BJ)": 2.17}, {"member": "hexyne [3-hexyne]", "note": "C₆H₁₁O* + H₂ → C₆H₁₂O + H*. In r²SCAN+rVV10 its products lie 0.65 eV above that top, which can matter more to its rate. In r²SCAN+rVV10 that rate is 10^-13.1 s⁻¹. The layer is crowded, in that its weakest molecule gains 0.5 eV less than a lone one in r²SCAN+rVV10. Any one molecule's loss can relieve that, so a fast loss may only thin the layer. The C₆H₁₂O that leaves is the enol. The ketone wasn't searched, and may leave sooner.", "r²SCAN+rVV10": 2.72, "rev-vdW-DF2": 2.7, "optB88-vdW": 2.99, "HSE06-D3(BJ)": 2.7}], "agreement": {"margin": 0.05, "all methods": {"on_each_member's_sign": {"agree": 10, "disagree": 0}, "on_each_pair's_order": {"agree": 34, "disagree": 2, "too_close_to_tell": 9}}, "rev-vdW-DF2 against r²SCAN+rVV10": {"on_each_member's_sign": {"agree": 10, "disagree": 0}, "on_each_pair's_order": {"agree": 39, "disagree": 1, "too_close_to_tell": 5}, "mean_difference": -0.066, "mean_absolute_difference_as_percent_of_the_mean_size": 3.4, "mean_absolute_difference_in_changes_between_members_as_percent_of_their_mean_size": 24.3}, "optB88-vdW against r²SCAN+rVV10": {"on_each_member's_sign": {"agree": 10, "disagree": 0}, "on_each_pair's_order": {"agree": 38, "disagree": 1, "too_close_to_tell": 6}, "mean_difference": 0.143, "mean_absolute_difference_as_percent_of_the_mean_size": 5.1, "mean_absolute_difference_in_changes_between_members_as_percent_of_their_mean_size": 13.6}, "HSE06-D3(BJ) against r²SCAN+rVV10": {"on_each_member's_sign": {"agree": 10, "disagree": 0}, "on_each_pair's_order": {"agree": 38, "disagree": 1, "too_close_to_tell": 6}, "mean_difference": -0.064, "mean_absolute_difference_as_percent_of_the_mean_size": 2.7, "mean_absolute_difference_in_changes_between_members_as_percent_of_their_mean_size": 19.2}, "ωB97M-V against r²SCAN+rVV10": {"on_each_member's_sign": {"agree": 7, "disagree": 0}, "on_each_pair's_order": {"agree": 19, "disagree": 0, "too_close_to_tell": 2}, "mean_difference": -0.0343, "mean_absolute_difference_as_percent_of_the_mean_size": 2.7, "mean_absolute_difference_in_changes_between_members_as_percent_of_their_mean_size": 20.9}}}]}